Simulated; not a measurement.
{"formula": "MnB4", "space_group": "P2_1/c", "property": "relaxed structure and ground state", "method": {"name": "optB86b-vdW", "program": "VASP 6.6.1", "in_general": "The crystal is relaxed with density functional theory in VASP, a plane-wave PAW code, using optB86b-vdW, a nonlocal van der Waals functional, with spin. DFT starts from a learned potential's guess (PET-MAD or PET-OMat) where that lies near the starting structure, and from the starting structure too where the guess goes far. A few collinear magnetic orders are tried wherever a moment survives, and the relaxation keeps the starting symmetry unless such an order lowers it. All this is at 0 K, for perfectly ordered crystals, without zero-point energy, spin–orbit coupling or a Hubbard U. VASP gives the energies, forces and stresses, and our own optimiser moves the atoms and the cell, with the stress corrected for the finite cutoff."}, "structure": {"cell": {"a": 5.434, "b": 5.35, "c": 5.467, "beta": 114.87}, "sites": [["Mn", "4e", 0.2292, 0.0004, 0.2229], ["B", "4e", 0.1356, 0.6862, 0.3617], ["B", "4e", 0.1706, 0.1305, 0.8248], ["B", "4e", 0.3375, 0.6304, 0.1575], ["B", "4e", 0.3705, 0.1805, 0.6253]], "relaxed_in": "optB86b-vdW", "starting_structure": "a calculated one from the Materials Project", "before_relaxation": {"space_group": "P2_1/c", "cell": {"a": 5.422, "b": 5.327, "c": 5.455, "beta": 114.82}, "sites": [["Mn", "4e", 0.2287, 0.0006, 0.2223], ["B", "4e", 0.1352, 0.6871, 0.362], ["B", "4e", 0.1707, 0.1299, 0.8244], ["B", "4e", 0.3367, 0.6293, 0.1582], ["B", "4e", 0.3706, 0.1814, 0.6255]]}}, "values": {"volume_Å3_per_atom": 7.21, "density_g_per_cm3": 4.52, "formation_energy_eV_per_atom": -0.309, "band_gap_eV": 0.0, "magnetic_order": "none"}, "notes_on_the_results": {"notes": ["Relaxed MnB₄: space group P2_1/c, 20 atoms in the primitive cell, 7.21 Å³ per atom, 4.52 g/cm³", "Neighbours: Mn has 12 B at 2.00 to 2.30 Å and 1 Mn at 2.65 Å. B1 has 4 B at 1.73 to 1.89 Å and 3 Mn (1 at 2.00, 1 at 2.08 and 1 at 2.09 Å). B2 has 5 B at 1.73 to 2.08 Å and 3 Mn (1 at 2.11, 1 at 2.18 and 1 at 2.19 Å). B3 has 5 B at 1.69 to 2.08 Å and 3 Mn (1 at 2.14, 1 at 2.27 and 1 at 2.30 Å). B4 has 4 B at 1.69 to 1.85 Å and 3 Mn (1 at 2.03, 1 at 2.20 and 1 at 2.22 Å).", "DFT ends in this structure both from the starting structure and from a learned potential's guess.", "Formation energy: −0.309 eV per atom, from antiferromagnetic γ-Mn (space group I4/mmm, not its usual form) and α-rhombohedral B (space group R-3m).", "Magnetism: no moments. No lower state came from starting with parallel or opposed spins.", "Band gap (optB86b-vdW): none, as the valence and conduction bands overlap, by at least 0.07 eV. The density of states at the Fermi level, averaged over about 0.1 eV, is 0.03 per eV per atom."]}, "run_times": {"this_calculation": ["VASP, optB86b-vdW single point, 19 runs: from 47 s (20 atoms, 32 k-points, spin-polarised, light settings) to 13 min (40 atoms, 75 k-points, spin-polarised, light settings) on 32 vCPUs, summing to 65 min.", "The learned potential PET-OMat, finite-difference Hessian to precondition DFT's relaxation, 2 runs (20 atoms): 10 to 12 s each on 4 vCPUs (AMD EPYC).", "VASP, optB86b-vdW relaxation, 2 runs (20 atoms): 3.6 min (56 k-points, 5 steps) and 6.5 min (144 k-points, 6 steps) on 32 vCPUs (AMD EPYC).", "VASP, optB86b-vdW single point with band energies (20 atoms, 300 k-points, bands at 1,051 k-points): 13 min on 32 vCPUs (AMD EPYC).", "Together these used 47 vCPU-hours."]}}